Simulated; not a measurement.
{"formula": "Sr4Ta2O9", "space_group": "P6_3/m", "property": "large polarons", "method": {"name": "r²SCAN, by Fröhlich's model and Feynman's solution of it, from the band masses, the Born charges and the vibrations at Γ", "program": "dft", "known_error": "In our tests on six simple semiconductors and halides, the electrons' coupling lay within 20% of the value that follows from measurements in five (listed by Devreese, arXiv:cond-mat/0004497) and was half of it in CuCl (whose measured phonon we took from memory), and holes, edges of d or f bands and compounds of Pb, Bi or Po weren't tested."}, "notes": ["Spin–orbit coupling is left out. Where an edge is made of the levels of Ta, other than s levels, it can change that carrier's mass severalfold, and the other values change with the mass.", "Masses are in electron masses, at the polar phonons' energy from each band edge, and α is the Fröhlich coupling. The model leaves out short-range forces, which can trap a carrier whatever its α.", "The remaining notes are on the crystal's structure and ground state.", "In a wide-gap oxide of Ti, V, Nb, Ta, Mo or W, the gap in r²SCAN is typically 0 to 15% below the measured edge of absorption, by our tests."], "values": {"electron_frohlich_coupling": 4.51, "electron_polaron_binding_meV": 219, "electron_polaron_mass_m_e": 3.5, "hole_frohlich_coupling": null, "hole_polaron_binding_meV": null, "hole_polaron_mass_m_e": null, "mean_longitudinal_polar_phonon_meV": 46}, "structure": {"cell": {"a": 5.886, "c": 15.69}, "sites": [["Sr", "2a", 0, 0, 0.25], ["Sr", "2b", 0, 0, 0], ["Sr", "4f", "1/3", "2/3", 0.1374], ["Ta", "4f", "1/3", "2/3", 0.6548], ["O", "6h", 0.4496, 0.04, 0.25], ["O", "12i", 0.0823, 0.3505, 0.6029]], "relaxed_in": "r²SCAN", "starting_structure": "a calculated one from the Materials Project"}, "ground_state": {"method": "r²SCAN", "program": "dft", "energy_above_hull_meV_per_atom": 7, "magnetic_order": "none"}, "notes_on_the_results": {"notes": ["ε∞ is 3.43 and ε₀ is 18.4, and 1/ε∞ − 1/ε₀, as a mean over directions, is 0.236. The longitudinal polar modes that screen most lie between 14 and 97 meV. One mean stands for them only roughly.", "Electrons, at Γ: the conductivity mass is 1.1, and α uses ⟨√m⟩² = 1.0. Summed over the polar modes, α is 4.51, and with a mean phonon of 45 meV the length √(ħ/2mω) is 9.0 Å. The polaron is bound by 219 meV, and its mass is 3.5.", "Holes, at M: the conductivity mass is 5.6, and α uses ⟨√m⟩² = 5.1. Summed over the polar modes, α is 10.04, and with a mean phonon of 46 meV the length √(ħ/2mω) is 4.0 Å. The polaron is bound by 619 meV, and its mass is 830. With the band's anisotropy, the coupling adds to the polaron's mass, to first order, as α = 12.02 would in a round band. By direction and band, the masses run from about 2.2 to 12 or more, so one mass stands for them only roughly. The polaron's binding and mass are unsure, since so strongly coupled a carrier may well trap itself and hop, which a large polaron's model doesn't describe. None of these numbers for the holes counts as a value, since in r²SCAN another valley at M, or a flat stretch of the band, lies within 0.05 eV of their edge, and the model leaves that out.", "Each band within 0.12 eV of an edge is calculated out to 0.4 Å⁻¹ from it, and interpolated smoothly between the calculated directions. The conductivity mass is from the carriers' mean squared speed in those bands, by Boltzmann's weights. Their kT is set to two fifths of the phonons' energy, so that a parabolic band's current would be carried at that energy.", "For the coupling and the range of masses, a band is taken as a parabola in each direction, which understates α and the polaron's mass where it flattens further out. Where it doesn't reach the phonons' energy, the parabola is fitted where it comes nearest to that, and is rough. In the coupling, a split-off band counts by its Boltzmann factor at 300 K, or is left out if it's over 0.04 eV away and flat in some direction. A polaron's mass is the conductivity mass times the factor that Feynman's whole solution gives for the ellipsoid that best fits its band.", "The remaining notes are on the crystal's structure and ground state.", "The crystal's relaxation began in space group P-1 with 30 atoms in the primitive cell, and ended within 0.03 Å of the higher symmetry of space group P6_3/m.", "The crystal lies 7 meV per atom above another structure of this formula, one from Alexandria in space group P2_1/c."]}, "run_times": {"this_property": ["r²SCAN DFPT Γ-point phonons, permittivity and Born charges with their ground state (30 atoms, 24 k-points, further k-points of its own for the field's response): 2.2 min on 16 vCPUs (AMD EPYC).", "r²SCAN single point with band energies, 5 runs (30 atoms, 24 k-points): from 12 s (bands at 15 k-points) to 62 s (bands at 189 k-points) on 16 vCPUs (AMD EPYC), summing to 2.8 min.", "Together these used 79 vCPU-minutes."]}}